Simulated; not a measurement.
{"formula": "SrCaZr2O6", "space_group": "Cmmm", "property": "electronic permittivity and Born charges", "method": {"name": "HSE06 perturbation theory, with the ions held, on the structure from r²SCAN", "program": "dft", "known_error": "In our tests of HSE06 on 19 crystals without moments, the electronic permittivity was typically 2% from the measured one, and at worst 35% too low."}, "notes": ["The indices and the reflectance, at normal incidence, hold well below the gap and above the vibrations, and the polarisability is by Clausius and Mossotti's relation. A single permittivity is a mean over directions, and the single index and the reflectance follow from the mean electronic permittivity. The principal indices are listed lowest first, and the birefringence is their spread.", "Tensors have x along a and y in the plane of a and b, and a Born tensor is that of the atom at its site's listed position, with a row for each direction of the field. An element's sites are numbered in the structure's order.", "The remaining notes are on the crystal's structure and ground state.", "The gap in r²SCAN is typically 20 to 30% too narrow, by our tests."], "caution": "Some of these results are doubtful; see the notes after them.", "structure": {"cell": {"a": 8.048, "b": 8.118, "c": 4.16}, "sites": [["Sr", "2a", 0, 0, 0], ["Ca", "2b", 0.5, 0, 0], ["Zr", "4f", 0.25, 0.25, 0.5], ["O", "4e", 0.25, 0.25, 0], ["O", "4h", 0.3187, 0, 0.5], ["O", "4j", 0, 0.1853, 0.5]], "relaxed_in": "r²SCAN", "starting_structure": "a calculated one from the Alexandria database"}, "values": {"electronic_permittivity": 4.02, "refractive_index": 2.0, "principal_refractive_indices": [1.995, 2.001, 2.017], "birefringence": 0.022, "reflectance_below_the_gap": 0.112, "electronic_polarisability_Å3_per_formula_unit": 16.3, "electronic_permittivity_tensor": [[4.0, 0, 0], [0, 3.98, 0], [0, 0, 4.07]], "born_charges_e": [{"site": "Sr", "mean": 2.53, "tensor": [[2.21, 0, 0], [0, 2.64, 0], [0, 0, 2.74]]}, {"site": "Ca", "mean": 2.53, "tensor": [[2.63, 0, 0], [0, 2.25, 0], [0, 0, 2.71]]}, {"site": "Zr", "mean": 5.71, "tensor": [[5.75, 0.5, 0], [-0.41, 5.6, 0], [0, 0, 5.76]]}, {"site": "O1", "mean": -2.73, "tensor": [[-1.77, -0.09, 0], [0.02, -1.79, 0], [0, 0, -4.64]]}, {"site": "O2", "mean": -2.72, "tensor": [[-1.88, 0, 0], [0, -4.37, 0], [0, 0, -1.91]]}, {"site": "O3", "mean": -2.78, "tensor": [[-4.52, 0, 0], [0, -1.89, 0], [0, 0, -1.94]]}]}, "ground_state": {"method": "r²SCAN", "program": "dft", "energy_above_hull_meV_per_atom": 56, "magnetic_order": "none"}, "notes_on_the_results": {"notes": ["The structure's stability wasn't tested in HSE06. In r²SCAN a vibration at Γ is imaginary, at 113i cm⁻¹."]}, "run_times": {"this_property": ["HSE06 single point (10 atoms, 16 k-points): 11 s on 16 vCPUs (Intel Xeon).", "HSE06 DFPT permittivity and Born charges with their ground state (10 atoms, 16 k-points, further k-points of its own for the field's response): 28 s on 16 vCPUs (Intel Xeon).", "Together these used 10 vCPU-minutes."]}}